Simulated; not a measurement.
{"formula": "KTl2InBr6", "space_group": "R-3", "property": "band gap", "method": {"name": "HSE06, without phonons or spin–orbit coupling, but for the values that name the coupling", "program": "dft", "known_error": "In our tests on 150 semiconductors to which it gave 1 to 4 eV, HSE06 missed the measured gap by 0.3 eV on average, and was up to about 1 eV too narrow in ionic ones."}, "notes": ["The change that spin–orbit coupling makes to the gap is from HSE06 made self-consistent with it.", "In our tests on five halides of Tl or Pb, HSE06's gap with the coupling was 0.4 to 1.0 eV narrower than the measured one.", "Coordinates of k are in the reciprocal axes of the conventional cell."], "structure": {"cell": {"a": 8.258, "c": 17.647}, "sites": [["K", "3a", 0, 0, 0], ["Tl", "6c", 0, 0, 0.2664], ["In", "3b", 0, 0, 0.5], ["Br", "18f", 0.0435, 0.284, 0.5877]], "relaxed_in": "r²SCAN+rVV10", "starting_structure": "a calculated one from the Alexandria database"}, "values": {"band_gap_eV": 3.69, "gap_type": "indirect", "valence_top_at": "zone-boundary point k = (0, 0, 1.5)", "conduction_bottom_at": "Γ", "least_direct_gap_eV": 3.85, "least_direct_gap_at": "Γ", "band_gap_with_spin_orbit_eV": 3.66, "least_direct_gap_with_spin_orbit_eV": 3.81}, "ground_state": {"method": "r²SCAN+rVV10", "program": "dft", "energy_above_hull_meV_per_atom": 32, "band_gap_eV": 3.12, "band_gap_with_spin_orbit_eV": 3.09, "magnetic_order": "none"}, "notes_on_the_results": {"notes": ["The remaining notes are on the crystal's structure and ground state.", "The crystal's relaxation began in space group R3 with 10 atoms in the primitive cell, and ended within 0.03 Å of the higher symmetry of space group R-3."]}, "run_times": {"this_property": ["HSE06 single point with band energies, 2 runs (10 atoms): 16 s (16 k-points, bands at 1 k-point) and 29 s (3×3×3 k-mesh, bands at 3 k-points) on 16 vCPUs (Intel Xeon).", "HSE06+SOC single point with band energies (10 atoms, 16 k-points, bands at 1 k-point): 2.5 min on 16 vCPUs (Intel Xeon).", "Together these used 53 vCPU-minutes."]}}